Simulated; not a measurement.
{"material": "amorphous P₁₃Se₈₇", "nominal_atomic_percent": {"P": 13.0, "Se": 87.0}, "how_its_cells_were_made": "A learned potential (a NEP) cooled 6 melts of about 100 atoms (starting temperature 1200 K) at 0.7 K/ps, under 0.3 GPa, and another, PET-MAD, annealed them. VASP, in r²SCAN+rVV10 without spin, then relaxed each glass's atoms and volume at 0 K. The melts were cooled under a load, which was chosen to bring six trial glasses near their measured densities. So fast a quench leaves more disorder than a real glass has, and the composition may really crystallise or unmix.", "cell": "Number 4 of 6. One cell's values scatter about the glass's.", "atoms_in_the_cell": {"P": 12, "Se": 85}, "structure": {"method": "A learned potential's quench, last relaxed in r²SCAN+rVV10 by our DFT code.", "cubic_cell_side_angstrom": 14.449, "positions_angstrom": {"P": [[8.22, 6.36, 11.26], [12.98, 9.48, 5.73], [3.88, 1.42, 11.51], [9.5, 7.98, 14.33], [9.2, 7.35, 5.94], [5.24, 13.03, 9.29], [2.32, 9.47, 5.76], [12.46, 7.43, 1.48], [3.6, 7.96, 8.98], [12.97, 11.68, 11.81], [10.28, 3.75, 10.52], [11.09, 5.03, 7.36]], "Se": [[2.86, 2.34, 13.34], [11.19, 12.06, 7.72], [13.0, 5.77, 7.79], [0.13, 11.63, 13.44], [10.84, 1.7, 11.36], [8.06, 4.08, 10.92], [6.8, 10.87, 11.85], [13.37, 11.06, 0.92], [2.93, 5.97, 12.08], [4.29, 9.5, 2.25], [4.6, 3.38, 10.6], [0.05, 12.33, 10.24], [5.08, 1.78, 7.08], [11.41, 6.74, 14.01], [8.12, 3.38, 0.5], [8.51, 1.06, 0.82], [5.85, 3.36, 14.43], [12.86, 9.43, 11.46], [4.42, 13.59, 4.78], [1.28, 1.42, 9.78], [14.32, 3.09, 8.81], [2.47, 0.79, 2.18], [13.86, 2.47, 13.42], [8.21, 11.32, 8.95], [11.44, 5.4, 11.08], [12.46, 10.09, 7.86], [7.01, 12.03, 2.56], [11.84, 0.27, 5.35], [9.57, 0.66, 2.85], [13.11, 0.33, 1.91], [12.58, 13.95, 7.43], [9.52, 6.59, 8.07], [5.77, 10.47, 13.91], [3.17, 5.39, 1.59], [1.73, 3.42, 5.66], [0.12, 7.69, 0.65], [4.29, 4.72, 4.96], [4.17, 6.98, 4.38], [0.91, 7.88, 6.81], [11.53, 2.2, 13.53], [14.03, 5.74, 3.99], [11.17, 9.63, 4.36], [5.45, 6.63, 8.9], [8.9, 8.46, 1.82], [9.69, 9.91, 13.17], [0.94, 8.42, 2.76], [4.95, 4.09, 2.27], [4.03, 9.64, 7.26], [9.1, 9.56, 6.21], [2.37, 0.24, 14.39], [13.9, 0.21, 4.1], [6.01, 6.94, 11.23], [7.56, 9.2, 8.26], [5.77, 7.98, 5.77], [5.87, 0.58, 12.41], [2.53, 6.42, 7.73], [14.01, 11.31, 4.86], [10.55, 4.51, 5.27], [2.15, 10.33, 1.93], [1.3, 11.41, 6.43], [3.2, 8.01, 13.24], [5.83, 12.54, 0.63], [6.67, 0.08, 10.27], [8.47, 1.55, 6.26], [4.82, 11.27, 10.58], [0.61, 5.75, 11.82], [6.74, 12.61, 7.63], [4.39, 7.33, 0.75], [14.3, 4.76, 13.83], [10.54, 9.31, 11.06], [11.9, 12.83, 1.38], [14.13, 2.35, 6.61], [0.93, 3.8, 3.53], [10.99, 6.95, 4.66], [5.34, 11.41, 4.08], [3.39, 13.58, 8.44], [0.19, 0.05, 11.31], [6.75, 3.17, 6.07], [4.71, 0.61, 3.05], [7.89, 6.58, 13.56], [8.0, 0.04, 4.53], [12.52, 5.26, 2.25], [10.47, 3.05, 8.34], [3.74, 3.14, 8.38], [7.54, 6.47, 4.81]]}}, "density": {"method": "The volume that VASP's r²SCAN+rVV10 gave after the learned potential's quench.", "known_error": "It was about 4% under the measured density in 32 chalcogenide glasses and films.", "g_per_cm3": 3.9}, "thermal_conductivity": {"method": "Calculated by the harmonic theory of Allen and Feldman, in r²SCAN+rVV10 without spin, by our plane-wave PAW DFT code. That relaxed the cell's atoms again at its volume, to 0.003 eV/Å, and found its force constants by perturbation theory, at 300 eV and Γ. They were interpolated to 4×4×4 wavevectors, with the long-ranged forces of the Born charges. A mode's diffusivity sums its couplings to the others by the heat flux, and we gave that sum's delta function a Gaussian's standard deviation of 0.38 meV, which is four spacings of the lower half of the modes. The modes have Bose–Einstein statistics, and the structure is frozen at every temperature. Anharmonicity, the long free paths of sound waves, any electrons' heat and a film's interfaces are left out.", "known_error": "It usually reads low, and it failed its check on changes. For about 35 chalcogenide glasses and films at room temperature, it gave a median of about 0.75 of the measured value, and 0.6 to 1.15 for eight in ten. Most bulk selenides read about 0.7, as did Ge₂Sb₂Te₅, the best-measured film, while one laboratory's films and two Te-rich glasses mostly read high. It followed the changes among bulk Ge–Ga–Se glasses, but among like tellurides it did worse than assuming none. Other temperatures are unchecked, and many such glasses soften or crystallise below 600 K.", "cautions": ["Some of these results are doubtful; see the notes after them."], "at_300_k_w_per_m_k": 0.129, "along_x_y_and_z_at_300_k_w_per_m_k": [0.142, 0.113, 0.131], "by_temperature_w_per_m_k": {"100 K": 0.119, "150 K": 0.125, "200 K": 0.127, "250 K": 0.128, "300 K": 0.129, "400 K": 0.129, "500 K": 0.13, "600 K": 0.13}, "notes_on_the_results": {"cautions": ["In this cell, some interpolated modes away from Γ are imaginary, and are left out."]}}, "dielectric_response": {"method": "Perturbation theory in r²SCAN+rVV10 by our DFT code, on one shifted k-point, with the ions' part from the harmonic modes at Γ. One soft mode can dominate that part in a cell.", "known_error": "These weren't checked against measurements, and defect levels in a quenched cell's gap can inflate them. In 99 chalcogenide cells the electronic constant was a median 6% above that of a method in VASP, and the static one 9%. In this cell, the program warned that the k-points may be too few for this response.", "electronic_dielectric_constant": 7.67, "static_dielectric_constant": 11.5, "mean_born_charges_e": {"P": 1.68, "Se": -0.24}}, "run_times": ["r²SCAN+rVV10 relaxation, perturbation theory with a field and Allen–Feldman sums in our DFT code (97 atoms): 1,046 s on 16 vCPUs (AMD EPYC)."]}